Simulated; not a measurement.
{"series": "On oxides, a metal atom takes 1 acnac", "what_changes": "the surface", "about": "These values are gathered from the members' own records, and the series may have further members that aren't given here. A pair of members is compared in the methods that have both. The methods disagree on it if two put it in opposite orders, each by more than any stated margin, and it's otherwise too close to tell if one is within that margin. Signs are counted likewise. A percentage is null where the mean size is within the margin. Agreement between methods doesn't show that they're right.", "quantities": [{"quantity": "the energy to take up the last ligand from its acid, in eV", "methods_and_checks": ["A model of a step in thermal atomic layer etching. Materials and reagents are varied systematically, so this pair needn't be a known or workable etch. Each value is the energy of its equation's right side less the left, so a large positive one is a very unfavourable step. What isn't in square brackets is a gas. Each gas is the one written molecule, though some would condense or form dimers, as those of Al and Ga do strongly. Plane-wave PAW DFT, with no zero-point terms. Learned potentials proposed the structures, r²SCAN+rVV10 converged them, and any other method is a single point on those. RPBE has no dispersion term, so can put a state that dispersion binds, as it does a large adsorbed molecule, far too high. This sort missed our check against whether acetylacetone etches oxide powders continuously, a little or not at all, which tests only an order. Over 9 cases, the energy of an atom's whole removal from one flat face in r²SCAN+rVV10 put 7 of 20 like pairs (35%) in the measured order, where the mark was 75% and chance gives 50%. So these energies alone don't tell which oxides an acid etches. No other acid was tested. Split afterwards, 4 of 6 pairs of one valence were right, but only 3 of the other 14. The likely reason is that these energies lack the entropy of the gas that is used up, and so favour a metal that takes more ligands. With two or more ligands on the atom, one search alone can miss a far lower form. "], "members": [{"member": "amorphous SiO₂ with 1.4 free OH per nm²", "note": "[surface] + Hacnac → [Si with 1 acnac, 1 H]. acnac is 4-iminopent-2-en-2-olate. The reacting Si is in a strained three-membered ring, so it's probably more reactive than most of a silica surface. The whole face can rebuild to a lower form. Its own record lists a doubt.", "r²SCAN+rVV10": -2.8, "HSE06-D3(BJ)": -2.81, "rev-vdW-DF2": -2.43, "RPBE": -0.95, "ωB97M-V": -2.77}, {"member": "bare CoO(100)", "note": "[surface] + Hacnac → [Co with 1 acnac, 1 H]. In r²SCAN+rVV10 another spin of the surface lies within 0.3 eV, which the other methods didn't calculate and may prefer. acnac is 4-iminopent-2-en-2-olate. HSE06-D3(BJ) and rev-vdW-DF2 are less sure here.", "r²SCAN+rVV10": -1.3, "HSE06-D3(BJ)": -1.17, "rev-vdW-DF2": -1.2, "RPBE": 0.18}, {"member": "bare CuO(111)", "note": "[surface] + Hacnac → [Cu with 1 acnac, 1 H]. acnac is 4-iminopent-2-en-2-olate. RPBE and rev-vdW-DF2 are less sure here. Its own record lists a doubt.", "r²SCAN+rVV10": -2.09, "HSE06-D3(BJ)": -2.06, "rev-vdW-DF2": -1.33, "RPBE": 0.05}, {"member": "bare Cu₂O(111)", "note": "[surface] + Hacnac → [Cu with 1 acnac, 1 H]. With 1 acnac, 1 of the surface's own O has changed site. That state's energy includes this, on which the methods can differ much. In the surface with 1 acnac on its Cu atom and 1 H on its O atoms, the gap has all but closed in r²SCAN+rVV10, and the methods can differ much over that. acnac is 4-iminopent-2-en-2-olate. Its own record lists a doubt.", "r²SCAN+rVV10": -1.55, "HSE06-D3(BJ)": -0.72, "rev-vdW-DF2": -1.12, "RPBE": -0.1}, {"member": "bare MgO(100)", "note": "[surface] + Hacnac → [Mg with 1 acnac, 1 H]. acnac is 4-iminopent-2-en-2-olate.", "r²SCAN+rVV10": -1.0, "HSE06-D3(BJ)": -1.16, "rev-vdW-DF2": -0.72, "RPBE": 0.16, "ωB97M-V": -1.01}, {"member": "bare NiO(100)", "note": "[surface] + Hacnac → [Ni with 1 acnac, 1 H]. acnac is 4-iminopent-2-en-2-olate. HSE06-D3(BJ) is less sure here.", "r²SCAN+rVV10": -1.2, "HSE06-D3(BJ)": -1.1, "rev-vdW-DF2": -0.93, "RPBE": 0.37, "ωB97M-V": -1.1}, {"member": "bare amorphous Al₂O₃", "note": "[surface] + Hacnac → [Al with 1 acnac, 1 H]. acnac is 4-iminopent-2-en-2-olate. Its own record lists a doubt.", "r²SCAN+rVV10": -3.19, "HSE06-D3(BJ)": -3.13, "rev-vdW-DF2": -3.01, "RPBE": -2.1, "ωB97M-V": -3.23}, {"member": "bare amorphous HfO₂", "note": "[surface] + Hacnac → [Hf with 1 acnac, 1 H]. acnac is 4-iminopent-2-en-2-olate. Its own record lists a doubt.", "r²SCAN+rVV10": -3.05, "HSE06-D3(BJ)": -3.12, "rev-vdW-DF2": -2.63, "RPBE": -1.23, "ωB97M-V": -3.18}, {"member": "bare anatase TiO₂(101)", "note": "[surface] + Hacnac → [Ti with 1 acnac, 1 H]. With 1 acnac, 1 of the surface's own O has changed site. That state's energy includes this, on which the methods can differ much. acnac is 4-iminopent-2-en-2-olate. By a learned potential, the surface with 1 acnac on its Ti atom and 1 H on its O atoms is metastable by about 0.2 eV.", "r²SCAN+rVV10": -1.44, "HSE06-D3(BJ)": -1.47, "rev-vdW-DF2": -1.12, "RPBE": 0.27, "ωB97M-V": -1.52}, {"member": "bare bixbyite Y₂O₃(111)", "note": "[surface] + Hacnac → [Y with 1 acnac, 1 H]. acnac is 4-iminopent-2-en-2-olate. By a learned potential, the surface with 1 acnac on its Y atom and 1 H on its O atoms is metastable by about 0.6 eV.", "r²SCAN+rVV10": -2.4, "HSE06-D3(BJ)": -2.42, "rev-vdW-DF2": -2.01, "RPBE": -0.69, "ωB97M-V": -2.59}, {"member": "bare hexagonal La₂O₃(0001)", "note": "[surface] + Hacnac → [La with 1 acnac, 1 H]. acnac is 4-iminopent-2-en-2-olate.", "r²SCAN+rVV10": -1.53, "HSE06-D3(BJ)": -1.67, "rev-vdW-DF2": -1.19, "RPBE": 0.12, "ωB97M-V": -1.6}, {"member": "bare monoclinic HfO₂(-111)", "note": "[surface] + Hacnac → [Hf with 1 acnac, 1 H]. acnac is 4-iminopent-2-en-2-olate.", "r²SCAN+rVV10": -2.6, "HSE06-D3(BJ)": -2.61, "rev-vdW-DF2": -2.13, "RPBE": -0.53, "ωB97M-V": -2.74}, {"member": "bare monoclinic ZrO₂(-111)", "note": "[surface] + Hacnac → [Zr with 1 acnac, 1 H]. acnac is 4-iminopent-2-en-2-olate.", "r²SCAN+rVV10": -2.37, "HSE06-D3(BJ)": -2.46, "rev-vdW-DF2": -1.97, "RPBE": -0.4, "ωB97M-V": -2.55}, {"member": "bare rutile SnO₂(110)", "note": "[surface] + Hacnac → [Sn with 1 acnac, 1 H]. acnac is 4-iminopent-2-en-2-olate. Its own record lists a doubt.", "r²SCAN+rVV10": -3.12, "HSE06-D3(BJ)": -3.1, "rev-vdW-DF2": -2.51, "RPBE": -0.99}, {"member": "bare rutile TiO₂(110)", "note": "[surface] + Hacnac → [Ti with 1 acnac, 1 H]. acnac is 4-iminopent-2-en-2-olate. Its own record lists a doubt.", "r²SCAN+rVV10": -1.88, "HSE06-D3(BJ)": -1.96, "rev-vdW-DF2": -1.52, "RPBE": 0.08, "ωB97M-V": -2.0}, {"member": "bare wurtzite ZnO(10-10)", "note": "[surface] + Hacnac → [Zn with 1 acnac, 1 H]. acnac is 4-iminopent-2-en-2-olate.", "r²SCAN+rVV10": -2.2, "HSE06-D3(BJ)": -2.12, "rev-vdW-DF2": -1.87, "RPBE": -0.91, "ωB97M-V": -2.23}, {"member": "bare α-Al₂O₃(0001)", "note": "[surface] + Hacnac → [Al with 1 acnac, 1 H]. acnac is 4-iminopent-2-en-2-olate.", "r²SCAN+rVV10": -3.15, "HSE06-D3(BJ)": -3.21, "rev-vdW-DF2": -2.78, "RPBE": -1.54, "ωB97M-V": -3.14}, {"member": "bare β-Ga₂O₃(010)", "note": "[surface] + Hacnac → [Ga with 1 acnac, 1 H]. With 1 acnac, 1 of the surface's own O has changed site. That state's energy includes this, on which the methods can differ much. acnac is 4-iminopent-2-en-2-olate. The whole face can rebuild to a lower form.", "r²SCAN+rVV10": -4.05, "HSE06-D3(BJ)": -4.1, "rev-vdW-DF2": -3.55, "RPBE": -2.36, "ωB97M-V": -4.21}], "agreement": {"margin": 0.03, "all methods but RPBE": {"on_each_member's_sign": {"agree": 18, "disagree": 0}, "on_each_pair's_order": {"agree": 135, "disagree": 11, "too_close_to_tell": 7}}, "all methods": {"on_each_member's_sign": {"agree": 11, "disagree": 7}, "on_each_pair's_order": {"agree": 128, "disagree": 19, "too_close_to_tell": 6}}, "HSE06-D3(BJ) against r²SCAN+rVV10": {"on_each_member's_sign": {"agree": 18, "disagree": 0}, "on_each_pair's_order": {"agree": 140, "disagree": 6, "too_close_to_tell": 7}, "mean_difference": 0.0294, "mean_absolute_difference_as_percent_of_the_mean_size": 4.8, "mean_absolute_difference_in_changes_between_members_as_percent_of_their_mean_size": 18.1}, "rev-vdW-DF2 against r²SCAN+rVV10": {"on_each_member's_sign": {"agree": 18, "disagree": 0}, "on_each_pair's_order": {"agree": 144, "disagree": 4, "too_close_to_tell": 5}, "mean_difference": 0.383, "mean_absolute_difference_as_percent_of_the_mean_size": 16.9, "mean_absolute_difference_in_changes_between_members_as_percent_of_their_mean_size": 16.4}, "ωB97M-V against r²SCAN+rVV10": {"on_each_member's_sign": {"agree": 14, "disagree": 0}, "on_each_pair's_order": {"agree": 88, "disagree": 1, "too_close_to_tell": 2}, "mean_difference": -0.0721, "mean_absolute_difference_as_percent_of_the_mean_size": 3.9, "mean_absolute_difference_in_changes_between_members_as_percent_of_their_mean_size": 9.9}, "RPBE against r²SCAN+rVV10": {"on_each_member's_sign": {"agree": 11, "disagree": 7}, "on_each_pair's_order": {"agree": 138, "disagree": 10, "too_close_to_tell": 5}, "mean_difference": 1.69, "mean_absolute_difference_as_percent_of_the_mean_size": 74.2, "mean_absolute_difference_in_changes_between_members_as_percent_of_their_mean_size": 36.9}}}]}